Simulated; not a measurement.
{"series": "Core levels of the products of the adsorption of the monoaminosilanes on bare β-Ga₂O₃(010)", "what_changes": "the amino group", "about": "These values are gathered from the members' own records, and the series may have further members that aren't given here. A pair of members is compared in the methods that have both. The methods disagree on it if two put it in opposite orders, each by more than any stated margin, and it's otherwise too close to tell if one is within that margin. Signs are counted likewise. A percentage is null where the mean size is within the margin. Agreement between methods doesn't show that they're right.", "quantities": [{"quantity": "Si 2p3/2 binding energy from the clean face's vacuum level, in eV", "methods_and_checks": ["Plane-wave PAW DFT in VASP 6.6.1, as the difference of total energies with and without a core hole, corrected on a surface for the hole's periodic images. Each functional takes the same structure, which r²SCAN+rVV10 in our DFT code relaxed, mostly from a learned potential's proposal. Each element's binding energies are tied to one measured line, so the functionals' agreement on their size shows little, and it's their changes between members that test them. The runs have a frozen core, and on our test molecules r²SCAN's 2p shifts of Al, Si, P and S were on average 6 to 7% larger than all-electron PySCF's, by up to 0.6 eV, and some metals' were off by as large a share or more. A small shift whose initial- and final-state parts nearly cancel can be off by a larger one. A member with unlike atoms of an element gives the sort that its note names. Unless the quantity names an element, that atom can be of another element from one member to the next, as the one that binds comes first. Outside metals each face has its own zero, its vacuum level, so a change of binding energy between faces includes that of their potentials, and spectra wouldn't show it as it stands. Members can differ in their site and coverage, and their own records have the known errors."], "members": [{"member": "SiH3(NiPr2)", "note": "2p3/2 of Si in C6H16NSi, bonded to 2 H and N, and to 2 O of the surface; its sort is unchecked against measurements", "r²SCAN": 107.95, "HSE06": 108.05, "PBEsol": 107.76}, {"member": "SiH3(NSi2H6)", "note": "2p3/2 of Si in H8NSi3, bonded to 2 H and N, and to O of the surface; its sort is unchecked against measurements", "r²SCAN": 107.93, "HSE06": 107.99, "PBEsol": 107.76}], "agreement": {"margin": 0.1, "all methods": {"on_each_member's_sign": {"agree": 2, "disagree": 0}, "on_each_pair's_order": {"agree": 0, "disagree": 0, "too_close_to_tell": 1}}, "HSE06 against r²SCAN": {"on_each_member's_sign": {"agree": 2, "disagree": 0}, "on_each_pair's_order": {"agree": 0, "disagree": 0, "too_close_to_tell": 1}, "mean_difference": 0.08, "mean_absolute_difference_as_percent_of_the_mean_size": 0.1, "mean_absolute_difference_in_changes_between_members_as_percent_of_their_mean_size": null}, "PBEsol against r²SCAN": {"on_each_member's_sign": {"agree": 2, "disagree": 0}, "on_each_pair's_order": {"agree": 0, "disagree": 0, "too_close_to_tell": 1}, "mean_difference": -0.18, "mean_absolute_difference_as_percent_of_the_mean_size": 0.2, "mean_absolute_difference_in_changes_between_members_as_percent_of_their_mean_size": null}}}, {"quantity": "shift of the named atom's line from the free molecule's, in eV", "methods_and_checks": ["Plane-wave PAW DFT in VASP 6.6.1, as the difference of total energies with and without a core hole, corrected on a surface for the hole's periodic images. Each functional takes the same structure, which r²SCAN+rVV10 in our DFT code relaxed, mostly from a learned potential's proposal. Each element's binding energies are tied to one measured line, so the functionals' agreement on their size shows little, and it's their changes between members that test them. The runs have a frozen core, and on our test molecules r²SCAN's 2p shifts of Al, Si, P and S were on average 6 to 7% larger than all-electron PySCF's, by up to 0.6 eV, and some metals' were off by as large a share or more. A small shift whose initial- and final-state parts nearly cancel can be off by a larger one. A member with unlike atoms of an element gives the sort that its note names. Unless the quantity names an element, that atom can be of another element from one member to the next, as the one that binds comes first. Outside metals each face has its own zero, its vacuum level, so a change of binding energy between faces includes that of their potentials, and spectra wouldn't show it as it stands. Members can differ in their site and coverage, and their own records have the known errors."], "members": [{"member": "SiH3(NiPr2)", "note": "2p3/2 of Si in C6H16NSi, bonded to 2 H and N, and to 2 O of the surface; counted from free SiH3(NiPr2)'s Si bonded to 3 H and N; its sort is unchecked against measurements", "r²SCAN": 1.54, "HSE06": 1.61, "PBEsol": 1.38}, {"member": "SiH3(NSi2H6)", "note": "2p3/2 of Si in H8NSi3, bonded to 2 H and N, and to O of the surface; counted from free SiH3(NSi2H6)'s Si bonded to 3 H and N; its sort is unchecked against measurements", "r²SCAN": 0.78, "HSE06": 0.84, "PBEsol": 0.65}], "agreement": {"margin": 0.1, "all methods": {"on_each_member's_sign": {"agree": 2, "disagree": 0}, "on_each_pair's_order": {"agree": 1, "disagree": 0}}, "HSE06 against r²SCAN": {"on_each_member's_sign": {"agree": 2, "disagree": 0}, "on_each_pair's_order": {"agree": 1, "disagree": 0}, "mean_difference": 0.065, "mean_absolute_difference_as_percent_of_the_mean_size": 5.6, "mean_absolute_difference_in_changes_between_members_as_percent_of_their_mean_size": 1.3}, "PBEsol against r²SCAN": {"on_each_member's_sign": {"agree": 2, "disagree": 0}, "on_each_pair's_order": {"agree": 1, "disagree": 0}, "mean_difference": -0.145, "mean_absolute_difference_as_percent_of_the_mean_size": 12.5, "mean_absolute_difference_in_changes_between_members_as_percent_of_their_mean_size": 3.9}}}, {"quantity": "N 1s binding energy from the clean face's vacuum level, in eV", "methods_and_checks": ["Plane-wave PAW DFT in VASP 6.6.1, as the difference of total energies with and without a core hole, corrected on a surface for the hole's periodic images. Each functional takes the same structure, which r²SCAN+rVV10 in our DFT code relaxed, mostly from a learned potential's proposal. Each element's binding energies are tied to one measured line, so the functionals' agreement on their size shows little, and it's their changes between members that test them. The runs have a frozen core, and on our test molecules r²SCAN's 2p shifts of Al, Si, P and S were on average 6 to 7% larger than all-electron PySCF's, by up to 0.6 eV, and some metals' were off by as large a share or more. A small shift whose initial- and final-state parts nearly cancel can be off by a larger one. A member with unlike atoms of an element gives the sort that its note names. Unless the quantity names an element, that atom can be of another element from one member to the next, as the one that binds comes first. Outside metals each face has its own zero, its vacuum level, so a change of binding energy between faces includes that of their potentials, and spectra wouldn't show it as it stands. Members can differ in their site and coverage, and their own records have the known errors."], "members": [{"member": "SiH3(NiPr2)", "note": "1s of N in C6H16NSi, bonded to 2 C and Si, and to Ga of the surface; its sort is unchecked against measurements", "r²SCAN": 404.47, "HSE06": 404.58, "PBEsol": 404.63}, {"member": "SiH3(NSi2H6)", "note": "1s of N in H8NSi3, bonded to 3 Si, and to Ga of the surface; its sort is unchecked against measurements", "r²SCAN": 404.99, "HSE06": 405.07, "PBEsol": 405.03}], "agreement": {"margin": 0.1, "all methods": {"on_each_member's_sign": {"agree": 2, "disagree": 0}, "on_each_pair's_order": {"agree": 1, "disagree": 0}}, "HSE06 against r²SCAN": {"on_each_member's_sign": {"agree": 2, "disagree": 0}, "on_each_pair's_order": {"agree": 1, "disagree": 0}, "mean_difference": 0.095, "mean_absolute_difference_as_percent_of_the_mean_size": 0.0, "mean_absolute_difference_in_changes_between_members_as_percent_of_their_mean_size": 5.8}, "PBEsol against r²SCAN": {"on_each_member's_sign": {"agree": 2, "disagree": 0}, "on_each_pair's_order": {"agree": 1, "disagree": 0}, "mean_difference": 0.1, "mean_absolute_difference_as_percent_of_the_mean_size": 0.0, "mean_absolute_difference_in_changes_between_members_as_percent_of_their_mean_size": 23.1}}}, {"quantity": "shift from the substrate's own line, of a surface atom that the species has changed, in eV", "methods_and_checks": ["Plane-wave PAW DFT in VASP 6.6.1, as the difference of total energies with and without a core hole, corrected on a surface for the hole's periodic images. Each functional takes the same structure, which r²SCAN+rVV10 in our DFT code relaxed, mostly from a learned potential's proposal. Each element's binding energies are tied to one measured line, so the functionals' agreement on their size shows little, and it's their changes between members that test them. The runs have a frozen core, and on our test molecules r²SCAN's 2p shifts of Al, Si, P and S were on average 6 to 7% larger than all-electron PySCF's, by up to 0.6 eV, and some metals' were off by as large a share or more. A small shift whose initial- and final-state parts nearly cancel can be off by a larger one. A member with unlike atoms of an element gives the sort that its note names. Unless the quantity names an element, that atom can be of another element from one member to the next, as the one that binds comes first. Outside metals each face has its own zero, its vacuum level, so a change of binding energy between faces includes that of their potentials, and spectra wouldn't show it as it stands. Members can differ in their site and coverage, and their own records have the known errors."], "members": [{"member": "SiH3(NiPr2)", "note": "2p3/2 of surface Ga bonded to 3 O, and to N of the species; its sort is unchecked against measurements", "r²SCAN": 0.57, "HSE06": 0.58, "PBEsol": 0.57}, {"member": "SiH3(NSi2H6)", "note": "2p3/2 of surface Ga bonded to 3 O, and to N of the species; its sort is unchecked against measurements", "r²SCAN": 0.08, "HSE06": 0.04, "PBEsol": 0.1}], "agreement": {"margin": 0.1, "all methods": {"on_each_member's_sign": {"agree": 1, "disagree": 0, "too_close_to_tell": 1}, "on_each_pair's_order": {"agree": 1, "disagree": 0}}, "HSE06 against r²SCAN": {"on_each_member's_sign": {"agree": 1, "disagree": 0, "too_close_to_tell": 1}, "on_each_pair's_order": {"agree": 1, "disagree": 0}, "mean_difference": -0.015, "mean_absolute_difference_as_percent_of_the_mean_size": 7.7, "mean_absolute_difference_in_changes_between_members_as_percent_of_their_mean_size": 10.2}, "PBEsol against r²SCAN": {"on_each_member's_sign": {"agree": 1, "disagree": 0, "too_close_to_tell": 1}, "on_each_pair's_order": {"agree": 1, "disagree": 0}, "mean_difference": 0.01, "mean_absolute_difference_as_percent_of_the_mean_size": 3.1, "mean_absolute_difference_in_changes_between_members_as_percent_of_their_mean_size": 4.1}}}]}